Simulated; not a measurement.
{"material": "amorphous SiO₂/largely crystalline HfO₂ with an oxide layer of 75% Pr and 25% Gd", "family": "dipole layers between amorphous silica and largely crystalline hafnia", "design": {"dopant": "Pr", "codopant": "Gd", "share": 25}, "added_cations_1e14_per_cm2": {"Gd": 1.81, "Pr": 5.44}, "method": "Learned potentials made this structure. NEP89 quenched the two films, and PET-MAD relaxed them, and then, with every mass set to 25 u, melted the middle of the stack at 5000 K, held it at 3200 K for 4.5 ps, cooled it to 1400 K in 9 ps and then to 100 K, and relaxed it. r²SCAN in VASP at 420 eV (PAW, Γ point, dipole correction) then relaxed it for up to 12 steps, towards 0.12 eV/Å. Atoms tagged 0 stayed where the potentials put them, and those tagged 2 moved as one body. A threshold shift is the vacuum step of a blank, which is the same stack with a layer of HfO₂, less this stack's. The learned potential is poor for open 4f shells, so it melted Y in place of Gd, and only the DFT relaxation tells the two apart. There Gd is trivalent, with its 4f electrons held in the core, so their levels are left out of the gap. The learned potential is poor for open 4f shells, so it melted La in place of Pr, and only the DFT relaxation tells the two apart. There Pr is trivalent, with its 4f electrons held in the core, so their levels are left out of the gap. Our DFT code has no PAW file of Eu, Gd or Yb with 4f in the core, so VASP calculated these cells. The undoped ones are our DFT code's.", "check_against_measurements": "This method missed its check: for six elements, differences between mean shifts were 0.32 V off, where 0.25 was allowed and predicting no change gives 0.44. That supports a large change's direction, and not its size. The other quantities are unchecked. Measured with Gd alone, in other stacks: about −0.35 V from a cap of unknown dose, though +0.11 V without the gate's silicon overlayer (Caraveo-Frescas et al., Applied Physics Letters, 2012). No measured shift was compared for Pr.", "limits": "There is no silicon channel, gate metal or fixed charge, and the layer was put at the interface by hand. The potentials have no explicit long-range electrostatics. PET-MAD's energies favour large dipoles more than r²SCAN's do, so it probably exaggerates differences between layers. The slab's free faces can set its gap. The melt's height is fixed by an assumed volume for each oxide, which the added thickness mostly repeats.", "note": "This is one small glass. Its step scatters from glass to glass by 0.6 to 1.2 V, depending on the layer, so only the mean of many is a prediction. A state's shares are of its weight inside VASP's PAW spheres, and another division would give other shares.", "caution": "Some of these results are doubtful; see the notes after them.", "zero_of_the_shifts": "The blank only adds HfO₂ to HfO₂, which should shift nothing, yet its vacuum step lies 0.26 ± 0.05 V from that of the stack with no layer, for an unknown cause. So the zero of these shifts is unsure by about that much, and those from the blank were mostly more negative than the measured ones.", "threshold_shift_of_all_cells_V": {"mean": -0.551, "standard_error": 0.065, "cells": 128, "mean_from_the_stack_with_no_layer": -0.287}, "r2SCAN": {"vacuum_step_hafnia_less_silica_eV": -0.82, "slab_gap_eV": 4.328, "highest_filled_state_shares": {"Si": 0.0, "O": 0.91, "Hf": 0.05, "Gd": 0.01, "Pr": 0.03}, "lowest_empty_state_shares": {"Si": 0.01, "O": 0.22, "Hf": 0.23, "Gd": 0.03, "Pr": 0.5}, "threshold_shift_V": -1.021, "largest_force_left_eV_per_angstrom": 0.09, "dopants": {"Gd": {"effective_coordination_number": 4.84, "oxygen_bond_angstrom": 2.258, "share_of_its_oxygens_on_Si": 0.2, "share_of_its_oxygens_on_Hf": 0.5}, "Pr": {"effective_coordination_number": 4.94, "oxygen_bond_angstrom": 2.388, "share_of_its_oxygens_on_Si": 0.36, "share_of_its_oxygens_on_Hf": 0.45}}, "Si_O_Si_bridges": 44, "oxygens_on_one_Si": 8, "O_O_bonds": 0}, "structure_from_the_learned_potentials": {"cell_angstrom": [10.5, 10.5, 30.0], "elements": "Si O O O O Si Si O O O Si O Si O O Si Si O Si Si O O O O O O O Si O O Si O O O O O O O Si O Si Si O O Si O Si O O O O Si O O O O Si O O O Si O O Si O O Si O O Si Si Si O O O O Hf O O Hf Hf O O O O O Hf O O O O O Hf O O O Hf O O O O O O Hf O O Hf Hf Hf O O O O O Hf O O Hf Hf Hf O O Hf O O Hf O O O O Hf Hf O O Hf O Hf O Hf Hf O Hf Hf O O Gd O Pr O O O O Pr O O O Pr Pr O Pr Gd O O Pr", "tags": "11111010010010001101010101001101001111001001101010010010000111100101101111211121121112111212112221221111212212122111111222222121212211222212222211111111111111111111", "positions_angstrom": [[8.831, 4.847, 16.357], [6.227, 4.517, 14.704], [2.853, 8.643, 11.193], [8.71, 9.377, 13.055], [8.676, 3.592, 15.192], [1.683, 9.349, 6.13], [9.169, 6.902, 9.826], [3.358, 4.165, 8.726], [4.925, 0.256, 5.888], [8.752, 8.291, 10.569], [9.61, 0.079, 6.314], [5.833, 0.377, 8.354], [3.298, 1.92, 11.667], [0.012, 7.313, 9.006], [5.95, 8.423, 5.558], [5.747, 9.278, 8.624], [8.355, 1.813, 10.231], [2.482, 3.212, 12.103], [7.364, 8.308, 6.402], [6.232, 1.407, 12.376], [2.105, 6.207, 7.974], [0.198, 4.293, 12.55], [8.967, 1.576, 6.136], [5.414, 2.936, 18.775], [4.511, 8.769, 7.679], [5.344, 8.79, 10.087], [7.072, 8.589, 7.986], [4.584, 9.181, 6.085], [6.882, 1.771, 10.932], [2.456, 0.579, 12.112], [1.116, 0.447, 8.435], [7.032, 2.203, 13.562], [8.209, 4.13, 6.827], [3.106, 8.949, 5.407], [8.059, 4.483, 12.758], [2.37, 5.74, 12.924], [9.179, 3.083, 10.816], [4.71, 1.954, 12.435], [8.014, 2.541, 7.058], [8.266, 6.064, 8.727], [7.455, 3.729, 14.046], [0.682, 6.831, 7.602], [0.907, 7.991, 6.524], [0.44, 9.266, 11.934], [5.53, 9.013, 13.364], [1.533, 2.036, 8.42], [9.29, 9.484, 11.584], [8.243, 2.182, 8.63], [1.626, 5.086, 10.446], [2.145, 10.183, 7.442], [6.48, 2.259, 6.651], [1.781, 9.866, 11.281], [10.131, 0.107, 7.872], [10.202, 5.732, 6.946], [6.169, 10.295, 12.571], [7.892, 6.78, 6.233], [8.597, 5.654, 7.177], [3.987, 2.076, 7.46], [8.492, 9.428, 5.995], [9.371, 5.81, 10.98], [1.7, 4.625, 12.035], [3.815, 6.512, 10.033], [9.065, 0.407, 10.731], [5.31, 1.259, 7.092], [0.48, 10.253, 5.436], [3.536, 1.899, 10.065], [3.064, 2.584, 8.658], [1.326, 10.371, 9.869], [4.961, 7.794, 12.333], [2.675, 5.5, 9.293], [4.256, 7.855, 10.839], [9.307, 4.4, 11.747], [1.806, 0.167, 18.825], [7.155, 8.909, 17.044], [1.937, 9.261, 22.779], [5.525, 5.471, 18.948], [7.199, 9.272, 19.057], [7.192, 7.902, 20.608], [8.935, 9.261, 22.778], [3.703, 9.317, 19.15], [1.903, 6.792, 20.522], [3.687, 8.935, 24.592], [10.287, 4.558, 17.049], [0.218, 5.379, 20.926], [3.579, 9.195, 17.135], [1.933, 1.288, 22.578], [0.143, 4.136, 19.205], [7.433, 4.461, 17.192], [3.634, 7.897, 20.64], [5.436, 4.009, 22.778], [7.158, 2.651, 20.638], [8.937, 4.013, 22.781], [5.43, 6.787, 20.469], [9.058, 8.181, 18.907], [3.686, 1.242, 24.532], [0.185, 6.494, 24.542], [3.688, 10.374, 23.061], [3.8, 1.231, 15.968], [7.186, 6.493, 24.537], [1.937, 4.013, 22.776], [0.2, 7.949, 20.838], [7.189, 0.122, 20.833], [3.656, 0.124, 20.825], [5.427, 1.487, 20.374], [0.189, 3.683, 24.591], [8.943, 0.225, 18.828], [5.436, 7.788, 24.168], [0.185, 10.376, 23.062], [7.174, 4.192, 19.267], [7.185, 3.683, 24.593], [0.15, 0.134, 20.912], [0.185, 8.936, 24.591], [8.934, 1.289, 22.581], [1.854, 5.466, 18.985], [3.658, 4.143, 19.18], [3.676, 5.384, 20.876], [3.695, 2.618, 20.621], [8.883, 1.512, 20.449], [8.94, 6.809, 20.51], [8.935, 7.789, 24.168], [8.937, 6.54, 22.584], [3.688, 6.493, 24.54], [5.436, 2.537, 24.167], [5.434, 1.288, 22.581], [0.186, 1.243, 24.534], [1.93, 1.558, 20.396], [7.184, 8.934, 24.592], [8.573, 6.33, 15.78], [5.434, 6.536, 22.584], [8.916, 5.386, 19.141], [8.936, 2.538, 24.167], [1.935, 7.79, 24.172], [5.421, 0.121, 18.826], [7.147, 5.401, 20.961], [0.186, 5.128, 23.069], [5.437, 9.259, 22.776], [3.687, 5.126, 23.066], [7.187, 1.242, 24.538], [0.156, 9.343, 19.366], [7.187, 5.125, 23.066], [1.935, 6.54, 22.587], [1.936, 2.538, 24.164], [7.187, 10.376, 23.064], [3.686, 3.684, 24.592], [3.892, 6.815, 15.512], [5.385, 10.089, 16.186], [1.771, 8.101, 18.819], [2.642, 7.756, 13.804], [1.902, 2.96, 18.857], [5.398, 8.098, 18.863], [0.144, 2.641, 20.644], [8.925, 2.853, 18.799], [1.91, 0.035, 16.275], [1.096, 8.257, 15.482], [10.044, 0.216, 16.073], [4.21, 9.535, 14.161], [6.008, 6.564, 16.317], [8.997, 8.724, 15.24], [3.67, 4.606, 17.198], [5.088, 3.014, 16.241], [8.722, 1.675, 16.879], [6.463, 8.445, 14.556], [6.739, 1.304, 16.36], [2.083, 6.444, 16.868]]}, "structure_after_r2SCAN": {"cell_angstrom": [10.5, 10.5, 30.0], "elements": "Si O O O O Si Si O O O Si O Si O O Si Si O Si Si O O O O O O O Si O O Si O O O O O O O Si O Si Si O O Si O Si O O O O Si O O O O Si O O O Si O O Si O O Si O O Si Si Si O O O O Hf O O Hf Hf O O O O O Hf O O O O O Hf O O O Hf O O O O O O Hf O O Hf Hf Hf O O O O O Hf O O Hf Hf Hf O O Hf O O Hf O O O O Hf Hf O O Hf O Hf O Hf Hf O Hf Hf O O Gd O Pr O O O O Pr O O O Pr Pr O Pr Gd O O Pr", "tags": "11111010010010001101010101001101001111001001101010010010000111100101101111211121121112111212112221221111212212122111111222222121212211222212222211111111111111111111", "positions_angstrom": [[8.118, 4.815, 16.367], [5.707, 4.172, 14.363], [2.817, 8.664, 11.211], [8.63, 9.385, 13.014], [8.127, 3.53, 15.26], [1.683, 9.349, 6.13], [9.174, 6.87, 9.844], [3.358, 4.165, 8.726], [4.925, 0.256, 5.888], [8.756, 8.261, 10.573], [9.61, 0.079, 6.314], [5.833, 0.377, 8.354], [3.26, 1.939, 11.676], [0.012, 7.313, 9.006], [5.95, 8.423, 5.558], [5.747, 9.278, 8.624], [8.287, 1.755, 10.216], [2.53, 3.274, 12.157], [7.364, 8.308, 6.402], [6.171, 1.232, 12.297], [2.105, 6.207, 7.974], [0.125, 4.164, 12.506], [8.967, 1.576, 6.136], [4.549, 2.92, 18.674], [4.511, 8.769, 7.679], [5.306, 8.777, 10.078], [7.072, 8.589, 7.986], [4.584, 9.181, 6.085], [6.788, 1.561, 10.828], [2.352, 0.635, 12.084], [1.116, 0.447, 8.435], [7.065, 2.009, 13.411], [8.209, 4.13, 6.827], [3.106, 8.949, 5.407], [7.947, 4.441, 12.814], [2.146, 5.806, 12.894], [8.996, 3.058, 10.85], [4.679, 1.849, 12.412], [8.014, 2.541, 7.058], [8.266, 6.064, 8.727], [7.112, 3.578, 13.925], [0.682, 6.831, 7.602], [0.907, 7.991, 6.524], [0.41, 9.273, 11.951], [5.363, 8.895, 13.342], [1.533, 2.036, 8.42], [9.266, 9.475, 11.571], [8.243, 2.182, 8.63], [1.595, 5.043, 10.413], [2.145, 10.183, 7.442], [6.48, 2.259, 6.651], [1.742, 9.88, 11.278], [10.131, 0.107, 7.872], [10.202, 5.732, 6.946], [6.054, 10.137, 12.538], [7.892, 6.78, 6.233], [8.597, 5.654, 7.177], [3.987, 2.076, 7.46], [8.492, 9.428, 5.995], [9.322, 5.771, 11.011], [1.613, 4.612, 12.014], [3.777, 6.516, 10.017], [9.076, 0.388, 10.707], [5.31, 1.259, 7.092], [0.48, 10.253, 5.436], [3.507, 1.916, 10.075], [3.064, 2.584, 8.658], [1.302, 10.325, 9.846], [4.853, 7.679, 12.312], [2.675, 5.5, 9.293], [4.201, 7.85, 10.83], [9.189, 4.354, 11.787], [0.94, 0.14, 18.752], [6.335, 8.961, 17.062], [1.044, 9.194, 22.67], [4.701, 5.47, 18.781], [6.335, 9.261, 19.076], [6.31, 7.832, 20.549], [8.043, 9.194, 22.668], [2.86, 9.275, 19.101], [1.038, 6.746, 20.43], [2.794, 8.868, 24.482], [9.54, 4.548, 17.109], [-0.647, 5.347, 20.838], [2.747, 9.22, 17.081], [1.04, 1.222, 22.468], [-0.701, 4.117, 19.146], [6.626, 4.515, 17.083], [2.771, 7.831, 20.546], [4.543, 3.942, 22.668], [6.277, 2.602, 20.533], [8.044, 3.946, 22.672], [4.554, 6.703, 20.372], [8.168, 8.152, 18.869], [2.793, 1.175, 24.422], [-0.708, 6.427, 24.433], [2.795, 10.307, 22.952], [3.014, 1.308, 15.826], [6.294, 6.426, 24.428], [1.045, 3.946, 22.667], [-0.662, 7.901, 20.726], [6.299, 0.079, 20.777], [2.77, 0.065, 20.741], [4.549, 1.472, 20.287], [-0.704, 3.616, 24.481], [8.044, 0.189, 18.808], [4.543, 7.722, 24.058], [-0.708, 10.309, 22.953], [6.295, 4.144, 19.159], [6.292, 3.616, 24.483], [-0.72, 0.078, 20.817], [-0.707, 8.87, 24.481], [8.041, 1.222, 22.471], [1.02, 5.438, 18.906], [2.766, 4.061, 19.049], [2.834, 5.31, 20.76], [2.815, 2.55, 20.507], [8.011, 1.496, 20.379], [8.071, 6.773, 20.43], [8.043, 7.722, 24.059], [8.045, 6.473, 22.474], [2.795, 6.426, 24.43], [4.543, 2.47, 24.058], [4.541, 1.221, 22.472], [-0.707, 1.176, 24.424], [1.042, 1.509, 20.322], [6.292, 8.867, 24.482], [7.957, 6.315, 15.804], [4.541, 6.469, 22.474], [8.032, 5.349, 19.091], [8.044, 2.471, 24.057], [1.042, 7.723, 24.062], [4.566, 0.091, 18.774], [6.226, 5.319, 20.861], [-0.706, 5.061, 22.959], [4.544, 9.192, 22.666], [2.794, 5.06, 22.957], [6.294, 1.175, 24.429], [-0.719, 9.301, 19.274], [6.294, 5.058, 22.956], [1.042, 6.473, 22.477], [1.044, 2.471, 24.054], [6.295, 10.309, 22.955], [2.793, 3.617, 24.482], [3.422, 6.865, 15.598], [4.6, 10.214, 16.164], [0.931, 8.082, 18.74], [2.344, 7.805, 13.809], [1.012, 2.918, 18.809], [4.548, 8.063, 18.792], [-0.739, 2.591, 20.571], [8.052, 2.828, 18.721], [1.142, 0.1, 16.318], [0.567, 8.191, 15.301], [9.296, -0.011, 16.229], [4.011, 9.465, 14.05], [5.526, 6.787, 16.514], [8.58, 8.564, 15.121], [2.732, 4.495, 17.089], [4.325, 3.175, 16.009], [7.928, 1.564, 16.834], [6.247, 8.259, 14.51], [5.918, 1.445, 16.254], [1.49, 6.537, 16.841]]}, "notes_on_the_results": {"known_limit": "Where our DFT code holds a lanthanide's 4f shell in the core, it uses pslibrary's PAW files with an added f projector. That projector was set by agreement with VASP, so a repeat in VASP isn't wholly independent. "}, "run_times": ["melt and quench of 2 cells with the learned potential PET-MAD, 64 runs (164 atoms): 1,934 to 5,823 s each on 4 vCPUs (AMD EPYC, Intel Xeon).", "r²SCAN relaxation in VASP, 128 runs (164 atoms): 898 to 4,539 s each on 16 vCPUs (AMD EPYC, Intel Xeon).", "HSE06 single point in VASP, 4 runs (164 atoms): 1,324 to 2,390 s each on 16 vCPUs (AMD EPYC, Intel Xeon)."]}